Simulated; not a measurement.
{"formula": "Cs3BiF7", "space_group": "Cm", "property": "Bader charges", "method": {"name": "r²SCAN, with Bader's analysis of the density", "program": "our DFT code", "known_error": "In our tests on over 100 crystals, our DFT code's and VASP's mean charges of an element differed by 0.01 e in the median, and by about 0.3 e at most, in perchlorates, where our DFT code's match a calculation with all the electrons."}, "notes": ["A Bader charge is not an oxidation state: in a salt it's usually smaller, and in an alloy it also counts how the atoms share the space.", "Our own script averages the atoms' charges, and gives any maximum of the density on a bond between two like atoms of a non-metal or metalloid to those atoms.", "The values leave out spin–orbit coupling.", "The remaining notes are on the crystal's structure and ground state.", "r²SCAN can choose the wrong magnetic order, or give one to a crystal that really has none."], "caution": "The crystal's structure or ground state is in some doubt; see the notes after the results.", "values": {"mean_charges_e": {"Cs": 0.93, "Bi": 2.53, "F": -0.76}, "mean_basin_volumes_Å3": {"Cs": 36.8, "Bi": 14.2, "F": 17.2}}, "structure": {"cell": {"a": 9.864, "b": 9.193, "c": 7.371, "beta": 130.12}, "sites": [["Cs", "2a", 0, 0, 0], ["Cs", "4b", 0.0119, 0.2637, 0.5594], ["Bi", "2a", 0.5486, 0, 0.1063], ["F", "2a", 0.3721, 0, 0.1883], ["F", "2a", 0.7052, 0, 0.9945], ["F", "2a", 0.8128, 0, 0.4815], ["F", "4b", 0.112, 0.2754, 0.2493], ["F", "4b", 0.3715, 0.1457, 0.8062]], "relaxed_in": "r²SCAN", "starting_structure": "a calculated one from the Alexandria database"}, "ground_state": {"method": "r²SCAN", "program": "our DFT code", "energy_above_hull_meV_per_atom": 42, "magnetic_order": "ferromagnetic", "kind_of_order_is_decided_in_this_method": false}, "notes_on_the_results": {"notes": ["The basins leave out 4% of the cell, where the density is under 0.001 electrons per bohr³.", "The remaining notes are on the crystal's structure and ground state.", "The magnetic order is undecided, since a rougher run with opposed spins, which are slight within the atomic spheres, ended near or below parallel spins and wasn't followed up.", "In r²SCAN, a gap as narrow as this crystal's is often half the real one, or less.", "By the formula's charges, its Bi has a partly filled s shell, so in the real crystal those ions may split into two valences, and have no moments. In our tests the lowest forms of BaBiO₃, SrBiO₃ and BiO₂ had two Bi sites and no moments."]}, "run_times": {"this_property": ["Our DFT code, r²SCAN single point with Bader charges (11 atoms, 150 k-points, spin-polarised): 56 s on 16 vCPUs (Intel Xeon)."]}}